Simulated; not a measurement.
{"material": "amorphous Si₇₄C₂₀N₆ at 2.515 g/cm³", "nominal_atomic_percent": {"C": 20.0, "N": 6.0, "Si": 74.0}, "how_its_cells_were_made": "Learned potentials (NEPs) cooled 6 melts of about 100 atoms (starting temperature 3000 to 3400 K) at 7 to 470 K/ps, at the stated density. Of several coolings of each, the amorphous one of lowest energy was annealed by the learned potential PET-MAD. The amorphous ones were 6 from the NEP fitted to PBEsol. VASP, in r²SCAN+rVV10 without spin, then relaxed each glass's atoms at 0 K. Springs hindered gas molecules from forming while it was hot. The density is an input. So fast a quench leaves far more dangling bonds than a real film has, and the composition may really crystallise or unmix.", "cell": "Number 1 of 6. One cell's values scatter about the glass's.", "atoms_in_the_cell": {"C": 20, "N": 6, "Si": 74}, "structure": {"method": "A learned potential's quench, last relaxed in r²SCAN+rVV10 by our DFT code.", "cubic_cell_side_angstrom": 11.663, "positions_angstrom": {"C": [[2.32, 2.87, 3.54], [8.98, 7.63, 7.98], [7.43, 7.22, 10.52], [9.0, 10.73, 7.87], [9.5, 9.33, 10.26], [1.56, 7.02, 6.22], [9.54, 7.11, 1.35], [5.57, 3.99, 7.56], [0.09, 9.35, 7.75], [6.71, 9.57, 8.57], [0.56, 2.53, 6.35], [6.32, 11.39, 6.09], [7.65, 5.81, 5.98], [0.35, 4.89, 4.5], [10.56, 6.53, 10.26], [10.89, 5.2, 7.42], [7.86, 8.9, 5.55], [3.18, 5.67, 8.45], [8.37, 4.77, 9.02], [4.59, 5.76, 5.51]], "N": [[2.79, 4.11, 6.17], [10.33, 7.15, 5.39], [5.95, 6.84, 8.03], [5.52, 5.06, 10.1], [7.16, 4.92, 0.44], [4.83, 2.33, 5.38]], "Si": [[5.22, 6.54, 3.79], [2.93, 5.81, 6.54], [3.29, 0.77, 8.61], [9.49, 3.46, 9.81], [9.07, 2.31, 4.18], [5.46, 2.29, 2.25], [8.21, 3.84, 1.27], [4.44, 4.02, 1.13], [8.57, 2.42, 6.46], [11.54, 6.03, 5.95], [0.54, 7.33, 10.52], [9.77, 6.04, 8.59], [1.56, 8.29, 7.63], [7.46, 10.22, 6.91], [2.87, 9.91, 0.3], [5.29, 2.28, 8.49], [10.74, 3.48, 7.08], [4.08, 8.55, 10.52], [7.48, 4.38, 7.29], [6.06, 8.5, 4.97], [3.91, 1.86, 3.9], [1.44, 4.07, 11.47], [8.8, 2.08, 11.51], [10.92, 4.84, 11.11], [10.88, 0.94, 11.25], [6.01, 1.42, 6.39], [10.02, 5.19, 1.55], [7.38, 5.66, 4.08], [11.25, 7.6, 2.08], [11.0, 8.37, 4.32], [4.53, 3.93, 6.01], [4.61, 10.39, 1.88], [6.0, 6.68, 6.29], [10.88, 3.82, 3.35], [8.43, 10.8, 1.29], [4.86, 10.4, 5.58], [6.01, 7.78, 11.64], [1.71, 7.86, 4.52], [0.63, 9.03, 0.5], [2.39, 4.31, 2.14], [9.28, 0.03, 3.33], [8.78, 7.32, 6.18], [1.55, 3.57, 5.12], [1.11, 6.04, 3.12], [11.01, 1.75, 9.06], [9.76, 0.65, 7.42], [10.35, 10.32, 11.59], [3.35, 10.18, 7.44], [0.99, 10.6, 6.78], [6.7, 9.17, 1.74], [7.34, 0.31, 11.2], [0.85, 2.02, 2.67], [5.02, 5.48, 8.55], [1.6, 10.18, 4.46], [7.18, 5.39, 10.44], [7.26, 3.4, 3.28], [8.09, 10.46, 9.52], [1.27, 1.76, 0.36], [3.61, 11.21, 3.83], [4.67, 3.56, 10.47], [11.55, 0.82, 5.94], [9.2, 7.6, 11.11], [2.58, 4.06, 9.34], [5.03, 10.19, 9.15], [2.58, 7.15, 9.41], [7.22, 7.81, 8.77], [3.1, 0.48, 11.04], [5.24, 0.61, 0.56], [8.28, 7.6, 2.71], [10.04, 9.2, 8.38], [8.97, 9.5, 4.17], [11.62, 0.08, 3.67], [5.81, 5.83, 1.28], [1.45, 2.3, 8.08]]}}, "density": {"method": "It's an input.", "g_per_cm3": 2.51}, "pressure": {"method": "The static pressure at that density, in r²SCAN+rVV10 by our DFT code.", "known_error": "It was within 1.5 GPa of VASP's in 19 films. It depends on the quench, and isn't a prediction of a deposited film's stress.", "gpa": -1.2}, "thermal_conductivity": {"method": "Calculated by the harmonic theory of Allen and Feldman, in r²SCAN+rVV10 without spin, by our plane-wave PAW DFT code. That relaxed the cell's atoms again at its volume, to 0.003 eV/Å, and found its force constants by perturbation theory, at 500 eV and the k-point (¼, ¼, ¼). They were interpolated to 4×4×4 wavevectors. The long-ranged forces of the Born charges are left out in this cell, where the filled and empty levels at that k-point, which may be a defect's, lie within 0.5 eV, and the levels there are smeared by 0.05 eV. A mode's diffusivity sums its couplings to the others by the heat flux, and we gave that sum's delta function a Gaussian's standard deviation of 1.3 meV, which is four spacings of the lower half of the modes. The modes have Bose–Einstein statistics, and the structure is frozen at every temperature. Anharmonicity, the long free paths of sound waves, any electrons' heat and a film's interfaces are left out.", "known_error": "It failed its check, and can read far too low. For 17 films of silicon nitride, silicon and carbon at room temperature, it gave a median 0.7 of the measured value, and 0.4 to 1.0 for eight in ten. It told them apart no better than one constant does. Hydrogenated silicon came out at a third of the measured value, and a bulk diamond-like carbon at under a tenth. Three carbon films read 0.8 to 1.5 at room temperature, and 0.4 to 0.9 at 100 K.", "cautions": ["Some of these results are doubtful; see the notes after them."], "at_300_k_w_per_m_k": 0.791, "along_x_y_and_z_at_300_k_w_per_m_k": [0.864, 0.809, 0.699], "by_temperature_w_per_m_k": {"100 K": 0.401, "150 K": 0.573, "200 K": 0.68, "250 K": 0.747, "300 K": 0.791, "400 K": 0.84, "500 K": 0.866, "600 K": 0.881}, "notes_on_the_results": {"cautions": ["In this cell, halving or doubling the Gaussian changes the value at 100 K by 14%."]}}, "run_times": ["r²SCAN+rVV10 relaxation, perturbation theory and Allen–Feldman sums in our DFT code (100 atoms): 595 s on 16 vCPUs (AMD EPYC)."]}